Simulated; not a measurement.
{"formula": "NiIn2", "space_group": "Fddd", "property": "electric field gradients and quadrupole couplings", "method": {"name": "r²SCAN", "program": "our DFT code", "known_error": "In our tests on 74 crystals, 83 quadrupole couplings of various elements lay typically 10% from the measured ones, and within 25% four times in five, though small ones can be far off."}, "notes": ["The gradients are for atoms at rest. Vzz is the tensor's principal value of largest size. A coupling is the size of eQVzz/h, for the isotope's tabulated quadrupole moment Q (Stone, IAEA, INDC(NDS)-0833, 2021). A site's number counts its element's sites in the structure's order.", "Spin–orbit coupling is left out, which can move the gradients at and beside In. In our tests it moved some heavy elements' by next to nothing, and Bi's in Bi₂Se₃ by over half.", "The gradient at Ni is less sure than the known error says. In our repeats of gradients over 0.3 × 10²¹ V/m² that passed our other checks, our DFT code's and VASP's sizes differed by over a quarter at 17 of 48 sites of Ni and 12 of 44 of Ir, against 4% of all others."], "caution": "Some of these results are doubtful; see the notes after them.", "values": {"sites": {"Ni": {"Vzz_1e21_V_per_m2": -2.23, "asymmetry": 0.23, "isotope": "61Ni", "quadrupole_coupling_size_MHz": 8.74, "highest_NQR_line_MHz": 4.41}, "In1": {"Vzz_1e21_V_per_m2": -17.0, "asymmetry": 0.72, "Vzz_axis": "at 22° to its shortest bond (to Ni)", "isotope": "115In", "quadrupole_coupling_size_MHz": 318, "highest_NQR_line_MHz": 50.7}, "In2": {"Vzz_1e21_V_per_m2": -8.86, "asymmetry": 0.58, "Vzz_axis": "at 25° to its shortest bond (to Ni)", "isotope": "115In", "quadrupole_coupling_size_MHz": 165, "highest_NQR_line_MHz": 26.8}}}, "structure": {"origin_choice": 2, "cell": {"a": 5.269, "b": 9.499, "c": 17.516}, "sites": [["Ni", "16g", 0.125, 0.125, 0.253], ["In", "16f", 0.125, 0.2844, 0.125], ["In", "16g", 0.125, 0.125, 0.5386]], "relaxed_in": "r²SCAN", "starting_structure": "a calculated one from the Alexandria database"}, "ground_state": {"method": "r²SCAN", "program": "our DFT code", "energy_above_hull_meV_per_atom": 35, "magnetic_order": "none"}, "notes_on_the_results": {"notes": ["By Löwdin's projections, In1's p orbital along the axis of Vzz holds 0.85 electrons, and the two across it 0.61 each on average; In2's p orbital along the axis of Vzz holds 0.79 electrons, and the two across it 0.65 each on average. These counts move charge from anions to cations, so they compare only between sites with like neighbours, and to about 0.03 electron. In our tests such counts followed large changes of a gradient, but not always those of about 10%.", "At Ni, a coarser mesh of k-points may change the gradient by up to a quarter, or by 0.04 × 10²¹ V/m² where it is small.", "The remaining notes are on the crystal's structure and ground state.", "Another structure of this formula, one built by analogy with a form of PtIn₂, in space group Fm-3m, lies 24 meV per atom below the crystal."]}, "run_times": {"this_property": ["Our DFT code, r²SCAN single point with electric field gradients, 2 runs (12 atoms): 11 s (480 k-points) and 32 s (1,029 k-points) on 16 vCPUs (Intel Xeon).", "Our DFT code, r²SCAN single point (12 atoms, 480 k-points): 23 s on 16 vCPUs (Intel Xeon).", "Together these used 18 vCPU-minutes."]}}